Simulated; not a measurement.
{"series": "Binding of NO₃⁻, to give Bi(III) with n × nitrate, at a net charge of +3 − n", "what_changes": "the number of ligands, n", "about": "These values are gathered from the members' own records, and the series may have further members that aren't given here. A pair of members is compared in the methods that have both. The methods disagree on it if two put it in opposite orders, each by more than any stated margin, and it's otherwise too close to tell if one is within that margin. Signs are counted likewise. A percentage is null where the mean size is within the margin. Agreement between methods doesn't show that they're right.", "quantities": [{"quantity": "log₁₀ K of binding, with 12 outer waters", "methods_and_checks": ["Single points in def2-TZVPD and SMD water, with any CCSD(T) in a local approximation (DLPNO) and near its basis limit, on B3LYP-D4's structures and vibrations of the lowest forms that a learned potential proposed, at 25 °C. Any CCSD(T) has ωB97M-V's outer waters. All methods share their arrangements, which scatter by about 6 kJ/mol a solute, so small differences between members may be chance. Against 553 binding constants that were measured, or follow from measured constants, ωB97M-V's values with 12 outer waters were 2.5 powers of ten off on average (50% of their mean size), with a mean error of +1.8. The other methods' average misses were: PBE0-D3(BJ) 3.3, r²SCAN-D4 2.9, CCSD(T) 2.5 (on 131). Between like-charged cases that differ only in the ion or the ligand, the 2741 changes were off by 67% of their measured mean size, and 92% of the 1754 of a power of ten or more had the right sign. Within one oxidation state, the 2708 changes were off by 67% of their measured mean size, and 92% of the 1736 of a power of ten or more had the right sign. The check of ωB97M-V, whose marks were 2 powers of ten, 50% and 85%, was missed."], "members": [{"member": "n = 1", "note": "[Bi(H₂O)₈]³⁺ + NO₃⁻ ⇌ [Bi(NO₃)(H₂O)₇]²⁺ + H₂O. Its record lists a doubt.", "ωB97M-V": 1.8, "PBE0-D3(BJ)": 2.8, "r²SCAN-D4": 2.3, "CCSD(T)": 3.1}, {"member": "n = 2", "note": "[Bi(NO₃)(H₂O)₇]²⁺ + NO₃⁻ ⇌ [Bi(NO₃)₂(H₂O)₄]⁺ + 3 H₂O. Its record lists a doubt.", "ωB97M-V": 2.5, "PBE0-D3(BJ)": 3.5, "r²SCAN-D4": 3.2, "CCSD(T)": 5.9}], "agreement": {"margin": 0.5, "all methods": {"on_each_member's_sign": {"agree": 2, "disagree": 0}, "on_each_pair's_order": {"agree": 1, "disagree": 0}}, "PBE0-D3(BJ) against ωB97M-V": {"on_each_member's_sign": {"agree": 2, "disagree": 0}, "on_each_pair's_order": {"agree": 1, "disagree": 0}, "mean_difference": 1.0, "mean_absolute_difference_as_percent_of_the_mean_size": 46.5, "mean_absolute_difference_in_changes_between_members_as_percent_of_their_mean_size": 0.0}, "r²SCAN-D4 against ωB97M-V": {"on_each_member's_sign": {"agree": 2, "disagree": 0}, "on_each_pair's_order": {"agree": 1, "disagree": 0}, "mean_difference": 0.6, "mean_absolute_difference_as_percent_of_the_mean_size": 27.9, "mean_absolute_difference_in_changes_between_members_as_percent_of_their_mean_size": 28.6}, "CCSD(T) against ωB97M-V": {"on_each_member's_sign": {"agree": 2, "disagree": 0}, "on_each_pair's_order": {"agree": 1, "disagree": 0}, "mean_difference": 2.35, "mean_absolute_difference_as_percent_of_the_mean_size": 109.3, "mean_absolute_difference_in_changes_between_members_as_percent_of_their_mean_size": 300.0}}}, {"quantity": "log₁₀ K of binding, with no outer waters", "methods_and_checks": ["Single points in def2-TZVPD and SMD water, with any CCSD(T) in a local approximation (DLPNO) and near its basis limit, on B3LYP-D4's structures and vibrations of the lowest forms that a learned potential proposed, at 25 °C. Each species' form was chosen by ωB97M-V, allowing for outer waters, and so needn't be its lowest without them, or in another method. Against 553 binding constants that were measured, or follow from measured constants, ωB97M-V's values with no outer waters were 9.3 powers of ten off on average (185% of their mean size), with a mean error of +9.3. The other methods' average misses were: PBE0-D3(BJ) 10.0, r²SCAN-D4 10.1, LC-ωPBE-D3(BJ) 10.4, CCSD(T) 9.1 (on 188). Between like-charged cases that differ only in the ion or the ligand, the 2741 changes were off by 121% of their measured mean size, and 93% of the 1754 of a power of ten or more had the right sign. Within one oxidation state, the 2708 changes were off by 120% of their measured mean size, and 93% of the 1736 of a power of ten or more had the right sign. The check of ωB97M-V, whose marks were 2 powers of ten, 50% and 85%, was missed."], "members": [{"member": "n = 1", "note": "[Bi(H₂O)₈]³⁺ + NO₃⁻ ⇌ [Bi(NO₃)(H₂O)₇]²⁺ + H₂O. Its record lists a doubt.", "ωB97M-V": 2.3, "PBE0-D3(BJ)": 2.3, "r²SCAN-D4": 3.0, "LC-ωPBE-D3(BJ)": 1.6, "CCSD(T)": 3.6}, {"member": "n = 2", "note": "[Bi(NO₃)(H₂O)₇]²⁺ + NO₃⁻ ⇌ [Bi(NO₃)₂(H₂O)₄]⁺ + 3 H₂O. Its record lists a doubt.", "ωB97M-V": 2.6, "PBE0-D3(BJ)": 2.6, "r²SCAN-D4": 2.7, "LC-ωPBE-D3(BJ)": 3.3, "CCSD(T)": 6.0}], "agreement": {"margin": 0.5, "all methods": {"on_each_member's_sign": {"agree": 2, "disagree": 0}, "on_each_pair's_order": {"agree": 0, "disagree": 0, "too_close_to_tell": 1}}, "PBE0-D3(BJ) against ωB97M-V": {"on_each_member's_sign": {"agree": 2, "disagree": 0}, "on_each_pair's_order": {"agree": 0, "disagree": 0, "too_close_to_tell": 1}, "mean_difference": 0.0, "mean_absolute_difference_as_percent_of_the_mean_size": 0.0, "mean_absolute_difference_in_changes_between_members_as_percent_of_their_mean_size": null}, "r²SCAN-D4 against ωB97M-V": {"on_each_member's_sign": {"agree": 2, "disagree": 0}, "on_each_pair's_order": {"agree": 0, "disagree": 0, "too_close_to_tell": 1}, "mean_difference": 0.4, "mean_absolute_difference_as_percent_of_the_mean_size": 16.3, "mean_absolute_difference_in_changes_between_members_as_percent_of_their_mean_size": null}, "LC-ωPBE-D3(BJ) against ωB97M-V": {"on_each_member's_sign": {"agree": 2, "disagree": 0}, "on_each_pair's_order": {"agree": 0, "disagree": 0, "too_close_to_tell": 1}, "mean_difference": 0.0, "mean_absolute_difference_as_percent_of_the_mean_size": 28.6, "mean_absolute_difference_in_changes_between_members_as_percent_of_their_mean_size": null}, "CCSD(T) against ωB97M-V": {"on_each_member's_sign": {"agree": 2, "disagree": 0}, "on_each_pair's_order": {"agree": 0, "disagree": 0, "too_close_to_tell": 1}, "mean_difference": 2.35, "mean_absolute_difference_as_percent_of_the_mean_size": 95.9, "mean_absolute_difference_in_changes_between_members_as_percent_of_their_mean_size": null}}}, {"quantity": "the product's shortest bond from the centre to that ligand, in Å", "methods_and_checks": ["B3LYP-D4 in C-PCM water, with no outer waters. Each species' form was chosen by ωB97M-V, allowing for outer waters, and so needn't be its lowest without them, or in another method."], "members": [{"member": "n = 1", "note": "In [Bi(NO₃)(H₂O)₇]²⁺.", "B3LYP-D4": 2.589}, {"member": "n = 2", "note": "In [Bi(NO₃)₂(H₂O)₄]⁺.", "B3LYP-D4": 2.561}]}]}